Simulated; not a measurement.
{"formula": "Sc2Rh5Ge", "space_group": "Pbam", "property": "relaxed structure and formation energy", "method": {"name": "r²SCAN", "program": "dft", "known_error": "On alloys and other crystals with few anions or none in our tests, it missed measured formation enthalpies by 0.05 eV per atom and volumes by 1.5% on average. Its competing phases and elements may have used any of our builds. Put on one zero, their energies agreed within 0.13 meV per atom in nine of ten, but about one magnetic run in fifty ended in another state."}, "notes": ["A learned potential took the relaxation's first steps, and DFT finished it. No distortion of lower symmetry was looked for, except any that an order of spins or orbitals brings, so the crystal may be unstable against one.", "The hull is built from a list of measured and predicted phases of these elements, in the same method. Most of those were relaxed by a learned potential and then loosely by DFT, which in a few left the potential's cell as it was.", "In our tests the cohesive energies of 22 transition metals missed by 0.4 eV per atom on average, and a compound carries its elements' errors in proportion.", "The states at the Fermi level are averaged over about 0.1 eV.", "A label such as Rh1 counts that element's sites, in the structure's order.", "The formation energy is relative to hcp Sc (ferromagnetic in r²SCAN, unlike the real metal; the moments lower that metal by about 40 meV per Sc atom), fcc Rh and diamond Ge.", "Our list of phases has no other structure of this formula, so none was compared."], "values": {"formation_energy_eV_per_atom": -0.852, "energy_above_hull_meV_per_atom": 0, "cohesive_energy_eV_per_atom": 5.74, "band_gap_eV": 0.0, "states_at_fermi_level_per_eV_per_atom": 0.57, "unenhanced_sommerfeld_coefficient_mJ_per_K2_per_mol_of_atoms": 1.33, "density_g_per_cm3": 9.51, "volume_Å3_per_atom": 14.78, "magnetic_order": "none", "dimensions_of_bonding": 3, "is_polar": false, "nearest_neighbours_Å": {"Rh–Ge": 2.53, "Sc–Rh": 2.69}, "neighbours": {"Sc": "10 Rh at 2.69 to 2.78 Å and 2 Ge at 3.08 Å [cuboctahedron]", "Rh1": "4 Sc at 2.70 Å, 2 Ge at 2.72 Å and 6 Rh (2 at 2.76 and 4 at 2.90 Å) [cuboctahedron]", "Rh2": "2 Ge at 2.53 Å, 4 Sc at 2.71 to 2.78 Å and 7 Rh (2 at 2.87, 4 at 2.90 and 1 at 3.03 Å)", "Rh3": "1 Ge at 2.66 Å, 4 Sc (2 at 2.69 and 2 at 2.73 Å) and 7 Rh at 2.73 to 2.90 Å [cuboctahedron]", "Ge": "8 Rh (4 at 2.53, 2 at 2.66 and 2 at 2.72 Å) and 4 Sc at 3.08 Å [distorted cuboctahedron]"}, "shortest_distances_of_other_pairs_Å": {"Sc–Sc": 3.56}, "lowest_mixture_of_other_formulas": [{"formula": "ScRh4Ge2", "space_group": "Pnma", "share_of_atoms": 0.438, "formation_energy_eV_per_atom": -0.787, "structure_is_by_analogy": true}, {"formula": "ScRh3", "space_group": "Pm-3m", "share_of_atoms": 0.375, "formation_energy_eV_per_atom": -0.646, "structure_is_from": "the Materials Project"}, {"formula": "ScRh", "space_group": "Pm-3m", "share_of_atoms": 0.188, "formation_energy_eV_per_atom": -1.075, "structure_is_from": "the Materials Project"}], "energy_above_that_mixture_meV_per_atom": -64}, "structure": {"cell": {"a": 5.448, "b": 10.718, "c": 4.05}, "sites": [["Sc", "4g", 0.1762, 0.1399, 0], ["Rh", "2b", 0, 0, 0.5], ["Rh", "4g", 0.1818, 0.3931, 0], ["Rh", "4h", 0.0727, 0.745, 0.5], ["Ge", "2d", 0, 0.5, 0.5]], "relaxed_in": "r²SCAN", "before_relaxation": {"source": "a calculated one from the Alexandria database", "space_group": "Pbam", "cell": {"a": 5.502, "b": 10.792, "c": 4.086}, "sites": [["Sc", "4g", 0.1746, 0.1398, 0], ["Rh", "2b", 0, 0, 0.5], ["Rh", "4g", 0.1809, 0.3932, 0], ["Rh", "4h", 0.0744, 0.7448, 0.5], ["Ge", "2d", 0, 0.5, 0.5]]}}, "notes_on_the_results": {"notes": ["The relaxed crystal is itself among the listed phases, one from Alexandria.", "No lower state came from starting with parallel or opposed spins."]}, "run_times": {"relaxation_and_ground_state": ["The learned potential PET-MAD, first guess at the structure, which DFT may not use (16 atoms): 23 s on 4 vCPUs (AMD EPYC).", "r²SCAN single point, 3 runs (16 atoms): from 18 s (140 k-points, light settings) to 43 s (48 k-points, spin-polarised) on 4 vCPUs (Intel Xeon), summing to 84 s.", "r²SCAN single point, 10 runs: from 14 s (16 atoms, 140 k-points, spin-polarised, light settings) to 39 s (32 atoms, 80 k-points, spin-polarised, light settings) on 16 vCPUs (Intel Xeon), summing to 3.7 min.", "r²SCAN relaxation (16 atoms, 180 k-points, 6 steps): 35 s on 16 vCPUs (Intel Xeon).", "r²SCAN single point with band energies (16 atoms, 192 k-points, bands at 183 k-points): 26 s on 16 vCPUs (Intel Xeon).", "Together these used 83 vCPU-minutes."]}}